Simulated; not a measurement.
{"formula": "AgPdF6", "space_group": "P-1", "property": "surface energy and band edges", "of": {"face": "(0 0 1)", "termination": "half a plane of Ag, with 3 F at 1.30 Å beneath it as cut"}, "method": {"name": "r²SCAN on a slab", "program": "dft", "known_error": "Magnets with a gap are untested, and on ten faces of other crystals ionisation energies were on average 0.8 eV too low in r²SCAN and 0.4 eV off in HSE06, and up to 1.7 and 1.1 too low."}, "notes": ["The slab was started in the crystal's magnetic order, and no other was tried at the face.", "The moments are sizes, for each element's outermost atoms, however deep those lie. Each is within a sphere whose radius is about 0.4 of its atom's shortest bond, so a change in that bond at the face changes the value by that alone.", "The cut leaves half of one plane on each side, and a face that ends in a whole plane can have very different values.", "The cut breaks 13.7 Ag–F (2.08 to 2.38 Å) bonds per nm², for the two new faces together.", "The slab's atoms weren't shaken in DFT, so any distortion that orders the orbitals at the face may have been missed. In our tests with a U on six faces whose ions have a choice of orbitals, shaking lowered two surface energies, by 12 and 23%.", "The slab is bare and stoichiometric. A learned potential (PET-OMat) chose its cut and starting positions, from which r²SCAN relaxed it, with its middle held. A reconstruction may have been missed.", "The remaining notes are on the crystal's structure and ground state.", "r²SCAN can choose the wrong magnetic order, or give one to a crystal that really has none."], "caution": "Some of these results are doubtful; see the notes after them.", "structure": {"cell": {"a": 4.973, "b": 5.037, "c": 10.033, "alpha": 77.1, "beta": 77.61, "gamma": 60.98}, "sites": [["Ag", "1a", 0, 0, 0], ["Ag", "1h", 0.5, 0.5, 0.5], ["Pd", "2i", 0.2019, 0.2856, 0.2497], ["F", "2i", 0.0768, 0.6717, 0.8687], ["F", "2i", 0.138, 0.437, 0.6328], ["F", "2i", 0.1579, 0.951, 0.3626], ["F", "2i", 0.2607, 0.6265, 0.1361], ["F", "2i", 0.4654, 0.9791, 0.8658], ["F", "2i", 0.4898, 0.2318, 0.3672]], "relaxed_in": "r²SCAN", "starting_structure": "a measured one from the Crystallography Open Database", "slab": {"atoms": 96, "thickness_A": 29.1, "surface_cell": {"a": 5.08, "b": 8.63, "gamma": 90.8}}}, "values": {"surface_energy_J_per_m2": 0.55, "ionisation_energy_eV": 8.32, "electron_affinity_eV": 7.72, "gap_at_face_eV": 0.61, "tensile_surface_stress_averaged_over_directions_N_per_m": -0.6, "outer_atoms_move_out_from_slab_middle_A": {"Ag": -1.21}, "moment_within_spheres_of_topmost_atoms_μB": {"Ag": 0.52}, "their_moment_within_spheres_in_the_crystal_μB": {"Ag": 0.54}}, "ground_state": {"method": "r²SCAN", "program": "dft", "energy_above_hull_meV_per_atom": 0, "magnetic_order": "ferromagnetic"}, "notes_on_the_results": {"notes": ["Relaxing moves Ag atoms by up to 1.3 Å, so the values are of a face that has rearranged, and may no longer end as it was cut.", "A calculation of the band edges in HSE06 failed.", "The remaining notes are on the crystal's structure and ground state.", "Without a U, the gap in r²SCAN of a compound with moments on an open d shell can be several times too narrow."]}, "run_times": {"this_property": ["The learned potential PET-OMat, first guess at the structure, which DFT may not use (16 atoms): 10 s on 4 vCPUs (AMD EPYC).", "The learned potential PET-OMat, screening and relaxations of candidate slabs, 5 runs: from 90 s (at most 96 atoms, 1 face) to 8.8 min (at most 96 atoms, 13 faces) on 16 vCPUs, summing to 23 min.", "r²SCAN relaxation in a fixed cell, 8 runs (spin-polarised, cell with vacuum): from 99 s (48 atoms, 10 k-points, 9 steps) to 13 min (80 atoms, 32 k-points, 7 steps) on 16 vCPUs (AMD EPYC), summing to 39 min.", "r²SCAN single point, 11 runs (spin-polarised): from 20 s (16 atoms, 144 k-points) to 8.1 min (48 atoms, 66 k-points, cell with vacuum) on 16 vCPUs (AMD EPYC), summing to 32 min.", "r²SCAN single point (16 atoms, 990 k-points, spin-polarised): 6 s on one H100 GPU.", "r²SCAN single point, 2 runs (80 atoms, 66 k-points, spin-polarised, cell with vacuum): 7.5 to 7.7 min each on 32 vCPUs (AMD EPYC).", "r²SCAN single point (32 atoms, 96 k-points, spin-polarised): 99 s on 4 vCPUs (Intel Xeon 6975P-C).", "r²SCAN single point with band energies, 3 runs (spin-polarised): from 12 s (16 atoms, 96 k-points, bands at 1 k-point) to 6.3 min (80 atoms, 55 k-points, bands at 22 k-points, cell with vacuum) on 16 vCPUs (AMD EPYC), summing to 12 min.", "r²SCAN single point with band energies (16 atoms, 32 k-points, bands at 1 k-point, spin-polarised): 15 s on 4 vCPUs (AMD EPYC).", "r²SCAN single point with band energies (80 atoms, 66 k-points, bands at 22 k-points, spin-polarised, cell with vacuum): 9.8 min on 32 vCPUs (AMD EPYC).", "HSE06 single point with band energies (16 atoms, 32 k-points, bands at 5 k-points, spin-polarised): 52 s on 16 vCPUs (AMD EPYC).", "HSE06 single point, unfinished, 3 runs (spin-polarised, cell with vacuum): from 5.0 h (48 atoms, 8 k-points) to 5.1 h (64 atoms, 8 k-points) on 16 vCPUs (AMD EPYC), summing to 15 h.", "Together these used 284 vCPU-hours and 6 s of an H100.", "These runs were for 3 cuts of its faces together."]}}